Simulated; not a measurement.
{"formula": "ScRh6SiP3", "space_group": "P-6", "property": "electric field gradients and quadrupole couplings", "method": {"name": "r²SCAN", "program": "dft", "known_error": "In our tests on 74 crystals, 83 quadrupole couplings of various elements lay typically 10% from the measured ones, and within 25% four times in five, though small ones can be far off."}, "notes": ["The gradients are for atoms at rest. Vzz is the tensor's principal value of largest size. A coupling is the size of eQVzz/h, for the isotope's tabulated quadrupole moment Q (Stone, IAEA, INDC(NDS)-0833, 2021). A site's number counts its element's sites in the structure's order."], "caution": "Some of these results are doubtful; see the notes after them.", "values": {"sites": {"Sc": {"Vzz_1e21_V_per_m2": -0.66, "asymmetry": 0.0, "Vzz_axis": "along c", "isotope": "45Sc", "quadrupole_coupling_size_MHz": 3.5, "highest_NQR_line_MHz": 0.75}, "Rh1": {"Vzz_1e21_V_per_m2": -4.9, "asymmetry": 0.65}, "Rh2": {"Vzz_1e21_V_per_m2": -2.61, "asymmetry": 0.55}, "Si": {"Vzz_1e21_V_per_m2": -0.29, "asymmetry": 0.0}, "P": {"Vzz_1e21_V_per_m2": 3.97, "asymmetry": 0.78}}}, "structure": {"cell": {"a": 6.978, "c": 3.659}, "sites": [["Sc", "1a", 0, 0, 0], ["Rh", "3j", 0.4996, 0.0713, 0], ["Rh", "3k", 0.1745, 0.7853, 0.5], ["Si", "1c", "1/3", "2/3", 0], ["P", "3k", 0.3678, 0.1726, 0.5]], "relaxed_in": "r²SCAN", "starting_structure": "a calculated one, made by putting other elements into a structure from the Materials Project or the Crystallography Open Database and relaxing it with the learned potential PET-OMat"}, "ground_state": {"method": "r²SCAN", "program": "dft", "energy_above_hull_meV_per_atom": 5, "magnetic_order": "none"}, "notes_on_the_results": {"notes": ["At Rh1, Rh2, Si and P, a coarser mesh of k-points may change the gradient by up to a quarter, or by 0.04 × 10²¹ V/m² where it is small."]}, "run_times": {"this_property": ["r²SCAN single point with electric field gradients (11 atoms, 1,377 k-points): 12 s on 16 vCPUs (AMD EPYC).", "r²SCAN single point with electric field gradients (11 atoms, 686 k-points): 19 s on 4 vCPUs (AMD EPYC).", "Together these used 4.5 vCPU-minutes."]}}